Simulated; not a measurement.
{"property": "adsorption energy", "adsorbate": "SiCl4", "adsorbate_name": "silicon tetrachloride", "adsorbate_formula": "Cl4Si", "surface": "bare cubic TaN(100), distorted", "series": ["Adsorption of the chlorosilanes on bare cubic TaN(100), distorted, changing the number of Cl", "Adsorption of the methylchlorosilanes on bare cubic TaN(100), distorted, changing the number of Cl", "Adsorption of the compounds SiX4 on bare cubic TaN(100), distorted, changing the ligands", "Adsorption of the compounds MCl4 on bare cubic TaN(100), distorted, changing the central atom M", "Adsorption of SiCl4 on the bare (100) faces of cubic nitrides and carbides, changing the compound"], "definition": "The energy of the slab with one adsorbate, less those of the relaxed clean slab and the free adsorbate, so that a negative one means binding. It has no zero-point, thermal or spin–orbit term.", "method": "Plane-wave PAW DFT, with a dipole correction and Gaussian smearing of 0.2 eV, extrapolated to none. r²SCAN+rVV10 relaxed the slabs at a cutoff of 570 eV with a Γ-centred 3×3 mesh. rev-vdW-DF2 and vdW-DF2 each relaxed the lowest structure and its references again, with no search of its own (so a looser form may be lower in it) and with the slab scaled to its own lattice, at 510 eV (570 for vdW-DF2). The free adsorbate is in a box, at Γ with 0.01 eV of smearing. The DFT code's cutoffs are the middle of a smooth edge, and its single points have its search for lower electronic states. The slab's runs have no spin.", "slab": "The slab was cut from the bulk crystal, with 3 atomic layers. The lowest is held at the bulk's places. The best arrangements from annealing with the learned potential PET-MAD-S were at most 0.01 eV lower in DFT. Its cell has 48 Ta and 48 N, and one adsorbate on one side, which is 0.65 per nm².", "search": "The learned potential PET-MAD with D3 and another learned potential proposed poses from 208 starts and 72 further moves. DFT took a few steps in 8 trials, and went on to relax 3. The search was for the whole molecule, and didn't look for its reactions, whose products may lie much lower. Starts were put in contact, so a barrier may lie between the gas and a structure here.", "known_errors": "Against 5 measured energies of small molecules on RuO₂, IrO₂ and TiN, r²SCAN+rVV10 failed our check. It missed them by 0.47 eV on average (41% of their mean), mostly binding too strongly. The other methods' errors in the energies were 31% in rev-vdW-DF2, 17% in vdW-DF2 and 36% in RPBE. None of those adsorbates had Cl or Si. Against the RPA on its own structures, on Cu, Ru, Mo and TiN, r²SCAN+rVV10 bound molecules more strongly by 0.42 eV on average (44%, in 38 cases), and atoms and radicals by 0.45 eV (12%, in 17). rev-vdW-DF2 did so by 21% and 13%. In 70 random cases, two searches that were at least as thorough as this one differed by over 0.05 eV in five (by up to 1.2 eV, or about 50%), and in a sixth only one of them found a minimum with the molecule whole. So a lower structure is missed in a few per cent or more. In 25 cases, 1.3 to 2 times the area moved the energy by 0.02 eV on average (1%), and 0.19 at most. On ten metallic faces two more held layers moved CO's and O's energies by 0.06 eV on average (2%), and by 0.13 at most. ", "notes": ["Real cubic TaN has vacancies. This perfect, thin slab distorts, which lifts one top N in four and lowers the energy by about 0.17 eV for each top Ta. That pattern is this cell's, not a measured one, and an adsorbate can change it.", "The energies here count from a higher, metastable form."], "doubts": ["Some of these results are doubtful; see the notes after them."], "adsorption_energy_eV": {"r²SCAN+rVV10": -2.99, "rev-vdW-DF2": -2.85, "vdW-DF2": null}, "why_null": {"vdW-DF2": "It didn't keep this form in that functional. It is split into Cl3Si (bonded to the surface's Ta) and Cl (bonded to the surface's Ta). Within the adsorbate 1 Si–Cl bond opened."}, "agreement": "The 2 functionals agree on the sign. They span 0.14 eV, or 5% of r²SCAN+rVV10's value.", "lower_product_from_another_start": {"about": "So in r²SCAN+rVV10 the whole adsorbate is at best metastable. The barrier to this wasn't calculated and may be high, and other products may lie lower.", "binding": "It is split into Si (bonded to the surface's N) and 4 × Cl (bonded to the surface's Ta). Within the adsorbate 4 Si–Cl bonds opened. Within the slab 1 Ta–N bond opened.", "energy_from_the_same_zero_eV": {"r²SCAN+rVV10": -4.17, "rev-vdW-DF2": -3.75, "vdW-DF2": -3.77}}, "in_r²SCAN+rVV10": {"geometry": {"about": "A bond here is a distance within 0.4 Å of the sum of two covalent radii, or 0.3 Å with H.", "binding": "3 of its Cl are each bonded to 1 Ta of the surface; its Si is bonded to 1 Ta of the surface.", "bonds_to_the_surface": {"adsorbate Cl (which had bonds to 1 Si) to surface Ta (which had 5 N among its neighbours)": {"ang": [2.5, 2.53, 2.58], "bond_index_ICOBI": [0.5, 0.46, 0.42]}, "adsorbate Si (which had bonds to 4 Cl) to surface Ta (which had 5 N among its neighbours)": {"ang": [2.8], "bond_index_ICOBI": [0.53]}}, "height_of_its_lowest_Cl_over_the_outermost_N_ang": 2.07, "its_most_changed_bonds_free_and_adsorbed_ang": {"Si–Cl": [[2.022, 2.497], [2.022, 2.398], [2.022, 2.37], [2.022, 2.073]]}, "largest_move_in_the_slab_but_for_H_ang": {"N": 0.34}, "shortest_distance_to_its_periodic_images_ang": 9.28}, "parts_of_the_energy_eV": {"straining_the_slab": 0.8, "straining_the_adsorbate": 5.5, "joining_the_two_in_those_shapes": -9.29}, "rVV10's_term_within_the_whole_eV": -0.64, "bader_charges_e": {"net_on_the_adsorbate's_atoms": -1.27, "at_its_closest_bonds_before_and_after": {"adsorbate Cl (which had bonds to 1 Si)": [-0.76, -0.67], "adsorbate Si (which had bonds to 4 Cl)": [3.03, 1.54], "surface Ta (which had 5 N among its neighbours)": [1.82, 1.94]}}, "dipole_of_the_free_adsorbate_debye": 0.0, "work_function_clean_and_covered_eV": [3.35, 4.08], "d_band_centre_of_the_clean_site_from_the_fermi_level_eV": {"Ta": 0.56}, "vibrations": {"about": "Harmonic and unscaled. The slab is fixed but for atoms bonded to the adsorbate (unless 6.5 or more times as heavy as their partner), so some modes are partly the slab's. The zero-point change is with all of it fixed. The adsorbed list has only modes with over 12% of their kinetic energy on the adsorbate. Modes against the surface are rough, and those under 100 cm⁻¹ aren't listed.", "free_per_cm": [614, 611, 611, 416, 218, 218, 218, 145, 145], "adsorbed_per_cm": [519, 304, 289, 265, 233, 218, 208, 178, 174, 163, 161, 157, 154, 144, 141, 138, 134, 132, 115, 113, 109, 101], "change_of_zero_point_energy_on_adsorption_eV": -0.01}, "other_relaxed_structures": [{"binding": "3 of its Cl are each bonded to 1 Ta of the surface; its Si is bonded to 1 N of the surface.", "closest_bonds": ["adsorbate Cl (which had bonds to 1 Si) to surface Ta (which had 5 N among its neighbours), 2.55 Å", "adsorbate Cl (which had bonds to 1 Si) to surface Ta (which had 5 N among its neighbours), 2.56 Å"], "energy_from_the_same_zero_eV": -2.8}], "structure": {"about": "In Å, from the slab's nearest atom, with z along the outward normal.", "cell_ang": [[12.409, 0.0, 0.0], [0.0, 12.409, 0.0], [0.0, 0.0, 26.0]], "adsorbate": ["Si -2.22 -1.28 2.50", "Cl -0.23 0.23 2.48", "Cl -3.55 -3.27 2.52", "Cl -0.49 -2.90 2.51", "Cl -2.43 -0.99 4.54"], "nearest_atoms_of_the_slab": ["Ta 0.00 0.00 0.00", "Ta -3.38 -3.23 0.00", "Ta -0.07 -3.31 -0.01", "N -1.61 -1.74 -0.04", "Ta -3.24 -0.32 0.07", "N -4.91 -1.68 0.30", "N -4.80 -4.87 0.21", "N 1.57 1.47 0.31", "N -1.69 1.43 0.01", "N 1.42 -1.67 0.21", "N -1.70 -4.84 0.03", "N 1.49 -4.81 0.41", "Ta -0.03 2.91 -0.08", "Ta -6.29 -3.26 -0.11"]}}, "as_the_other_functionals_relaxed_it": {"rev-vdW-DF2": {"lattice_longer_by_percent": 0.4, "bond_from_its_Cl_to_Ta_ang": 2.5}}, "orbital_levels_from_the_vacuum_eV": {"about": "An empty level within 1.2 eV of the vacuum is left out.", "r²SCAN+rVV10": {"free_adsorbate": {"highest_filled": -8.47, "lowest_empty": -1.39}}}, "notes_on_the_results": {"doubts": ["It counts as whole, but has 2 Si–Cl bonds stretched by over 18%, and so has gone part of the way to a reaction."]}, "runs_below": "They are those on the slab with its adsorbate, and any that ran out of memory. The references' had like inputs, and are left out with their warnings. The first steps were stopped after six on purpose, which the DFT code can call a failure.", "run_times": ["run in the DFT code that needed more memory, 16 runs: 105 to 368 s each on 8 vCPUs (AMD EPYC, Intel Xeon).", "relaxations with a learned potential, and not DFT, 2 runs (101 atoms): 2 to 24 s each on one shared H100.", "anneals by molecular dynamics, and relaxations with a learned potential, and not DFT (101 atoms): 12 s on one shared H100.", "search for poses with the learned potential PET-MAD-S 1.6.0 and D3 (101 atoms): 767 s on 16 vCPUs (AMD EPYC).", "r²SCAN+rVV10 first steps from several poses in the DFT code, 2 runs (101 atoms): 1,226 to 1,776 s each on 16 vCPUs (AMD EPYC).", "r²SCAN+rVV10 relaxation, 3 runs (101 atoms): 356 to 431 s each on 16 vCPUs (AMD EPYC).", "r²SCAN+rVV10 forces at displaced structures, for vibrations, in the DFT code (101 atoms): 7,580 s on 16 vCPUs (AMD EPYC).", "r²SCAN+rVV10 single point, 3 runs (101 atoms): 335 to 639 s each on 16 vCPUs (AMD EPYC).", "rev-vdW-DF2 relaxation, 2 runs (101 atoms): 294 to 344 s each on 16 vCPUs (AMD EPYC).", "rev-vdW-DF2 single point, 2 runs (101 atoms): 87 to 89 s each on 16 vCPUs (AMD EPYC).", "vdW-DF2 relaxation, 2 runs (101 atoms): 507 to 920 s each on 16 vCPUs (AMD EPYC).", "vdW-DF2 single point, 2 runs (101 atoms): 120 to 155 s each on 16 vCPUs (AMD EPYC)."]}